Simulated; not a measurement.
{"formula": "C9H10ClNO", "space_group": "P-1", "property": "relaxed structure and formation energy", "method": {"name": "r²SCAN+rVV10", "program": "dft", "known_error": "On molecular and organic crystals with hydrogen in our tests, none with a Hubbard U, it put 14 formation energies 0.1 eV per atom below their measured enthalpies, and made volumes 5% too small, on average. Its competing phases and elements may have used any of our builds. Put on one zero, their energies agreed within 0.13 meV per atom in nine of ten, but about one magnetic run in fifty ended in another state."}, "notes": ["The hull is built from a list of measured and predicted phases of these elements, in the same method. Most of those were relaxed by a learned potential and then loosely by DFT, which in a few left the potential's cell as it was.", "The formation energy leaves out zero-point energy, which matters with so much hydrogen, and in our tests those of compounds rich in N–H bonds lay 0.06 to 0.19 eV per atom below their measured enthalpies.", "The cohesive energy is relative to free atoms, and not to free molecules.", "An organic compound can lie far above the hull and still keep, since its bonds change only over high barriers.", "The groups are judged by their atoms' distances, and leave out bonds to metals.", "A label such as C1 counts that element's sites, in the structure's order.", "The formation energy is relative to graphite, H₂ molecules, O₂ molecules, N₂ molecules and Cl₂ molecules.", "Our list of phases has no other structure of this formula, so none was compared.", "In a crystal of molecules, the gap in r²SCAN+rVV10 was typically 35 to 45% narrower than by G₀W₀ in our tests."], "values": {"formation_energy_eV_per_atom": -0.165, "energy_above_hull_meV_per_atom": 232, "cohesive_energy_eV_per_atom": 4.79, "band_gap_eV": 2.09, "gap_is_direct": false, "least_direct_gap_eV": 2.15, "density_g_per_cm3": 1.48, "volume_Å3_per_atom": 9.37, "magnetic_order": "none", "covalent_groups_of_non_metals_per_formula_unit": {"C9H10ClNO": 1}, "dimensions_of_bonding": 0, "is_polar": false, "nearest_neighbours_Å": {"H–N": 1.04, "C–H": 1.08, "C–O": 1.28, "C–N": 1.31, "C–C": 1.37, "C–Cl": 1.74}, "neighbours": {"C1": "3 C (1 at 1.41, 1 at 1.44 and 1 at 1.45 Å)", "C2": "1 N at 1.31 Å and 2 C at 1.44 and 1.49 Å", "C3": "2 C at 1.37 and 1.40 Å (121° apart) and 1 Cl at 1.74 Å", "C4": "3 H at 1.09 Å and 1 N at 1.45 Å", "C5, C6 and C9": "1 H at 1.08 Å and 2 C at 1.37 to 1.43 Å (C–C–C 120 to 122°)", "C7": "1 O at 1.28 Å and 2 C at 1.43 and 1.45 Å", "C8": "3 H at 1.09 Å and 1 C at 1.49 Å", "H1, H2, H3, H4, H6, H7, H8, H9 and H10": "1 C at 1.08 to 1.09 Å", "H5": "1 N at 1.04 Å, facing 1 O at 1.65 Å (N–H···O 142°)", "O": "1 C at 1.28 Å", "N": "1 H at 1.04 Å and 2 C at 1.31 and 1.45 Å (C–N–C 126°)", "Cl": "1 C at 1.74 Å"}, "lowest_mixture_of_other_formulas": [{"formula": "C", "share_of_atoms": 0.364}, {"formula": "NH4Cl", "space_group": "P-43m", "share_of_atoms": 0.273, "formation_energy_eV_per_atom": -0.706, "structure_is_from": "the Materials Project"}, {"formula": "CH4", "space_group": "I-43m", "share_of_atoms": 0.227, "formation_energy_eV_per_atom": -0.258, "structure_is_from": "the Materials Project"}, {"formula": "H2O", "space_group": "R-3", "share_of_atoms": 0.136, "formation_energy_eV_per_atom": -1.067, "structure_is_from": "the Materials Project"}], "energy_above_that_mixture_meV_per_atom": 232}, "measured": ["Measured at an unlisted temperature: a = 6.411 Å, b = 7.273 Å, c = 10.251 Å, α = 99.03°, β = 95.57° and γ = 105.59° (Filarowski et al., Journal of the Chemical Society, Perkin Transactions 2, 2002; COD 7204212). The relaxed volume is 8.3% smaller. In the measured cell, the relaxed fractional coordinates put every atom but H within 0.14 Å of its measured place, and every H within 0.36 Å. A measured place of H is often rough, above all where it was found with X-rays, which hardly see H and put it too near the atom that it is bonded to.", "Measured: volume 10.22 Å³/atom (293 K, diffraction)."], "structure": {"cell": {"a": 6.218, "b": 6.887, "c": 10.181, "alpha": 98.28, "beta": 95.95, "gamma": 104.86}, "sites": [["C", "2i", 0.0303, 0.2663, 0.1219], ["C", "2i", 0.0326, 0.758, 0.0206], ["C", "2i", 0.0808, 0.7767, 0.6611], ["C", "2i", 0.0927, 0.2823, 0.7609], ["C", "2i", 0.1426, 0.3095, 0.4011], ["C", "2i", 0.1369, 0.796, 0.7972], ["C", "2i", 0.2636, 0.3521, 0.1829], ["C", "2i", 0.2715, 0.8466, 0.0839], ["C", "2i", 0.3083, 0.3729, 0.3253], ["H", "2i", 0.009, 0.1256, 0.7121], ["H", "2i", -0.0063, 0.3815, 0.7288], ["H", "2i", 0.1825, 0.3228, 0.5087], ["H", "2i", 0.2594, 0.3301, 0.7325], ["H", "2i", 0.2848, 0.3634, 0.9611], ["H", "2i", 0.2934, 0.8505, 0.1916], ["H", "2i", 0.3111, 0.8588, 0.8419], ["H", "2i", 0.3314, 1.0026, 0.0653], ["H", "2i", 0.3757, 0.7573, 0.0385], ["H", "2i", 0.4817, 0.436, 0.3724], ["O", "2i", 0.4232, 0.4054, 0.1145], ["N", "2i", 0.1246, 0.2998, 0.9056], ["Cl", "2i", 0.2849, 0.8693, 0.5632]], "relaxed_in": "r²SCAN+rVV10", "before_relaxation": {"source": "a measured one from the Crystallography Open Database", "space_group": "P-1", "cell": {"a": 6.411, "b": 7.273, "c": 10.251, "alpha": 99.03, "beta": 95.57, "gamma": 105.59}, "sites": [["C", "2i", 0.0273, 0.2634, 0.1183], ["C", "2i", 0.0286, 0.7554, 0.0253], ["C", "2i", 0.0818, 0.7802, 0.668], ["C", "2i", 0.1069, 0.2914, 0.7644], ["C", "2i", 0.1328, 0.2971, 0.393], ["C", "2i", 0.1347, 0.7966, 0.8018], ["C", "2i", 0.249, 0.3406, 0.1794], ["C", "2i", 0.2603, 0.8347, 0.0911], ["C", "2i", 0.2934, 0.358, 0.3192], ["H", "2i", 0.01, 0.17, 0.716], ["H", "2i", 0.013, 0.367, 0.735], ["H", "2i", 0.176, 0.309, 0.48], ["H", "2i", 0.241, 0.331, 0.755], ["H", "2i", 0.273, 0.347, 0.975], ["H", "2i", 0.279, 0.832, 0.172], ["H", "2i", 0.281, 0.84, 0.84], ["H", "2i", 0.337, 0.958, 0.074], ["H", "2i", 0.356, 0.767, 0.052], ["H", "2i", 0.449, 0.415, 0.359], ["O", "2i", 0.409, 0.3949, 0.112], ["N", "2i", 0.1298, 0.3002, 0.9083], ["Cl", "2i", 0.2833, 0.8641, 0.5713]]}}, "notes_on_the_results": {"notes": ["DFT reaches this structure both by itself and after a learned potential has taken the relaxation's first steps. No distortion of lower symmetry was looked for, except any that an order of spins or orbitals brings, so the crystal may be unstable against one.", "Its volume ends 8% smaller than in the measured structure from which it began. The calculation leaves out thermal and zero-point expansion.", "The strongest bonds, judged by their lengths, form separate C₉H₁₀ONCl groups, and the shortest contact between those is H–H at 2.23 Å. Between atoms other than H it is O–O at 2.96 Å.", "No moments survive from a start with parallel spins.", "The band gap is indirect, from the zone-boundary point k = (0, 0.5, −0.5) to a point near k = (0.35, −0.38, 0.24). The least direct gap lies at the zone-boundary point k = (0, 0.5, −0.5). Here k is in the reciprocal axes of the conventional cell."]}, "run_times": {"relaxation_and_ground_state": ["The learned potential PET-MAD, first guess at the structure, which DFT may not use (44 atoms): 40 s on 4 vCPUs (AMD EPYC).", "r²SCAN+rVV10 single point, 2 runs (44 atoms, 24 k-points, spin-polarised): 6 to 24 s each on 16 vCPUs.", "r²SCAN+rVV10 relaxation, 5 runs (44 atoms): from 5 s (24 k-points, 2 steps) to 61 s (24 k-points, 17 steps) on 16 vCPUs, summing to 3.0 min.", "r²SCAN+rVV10 single point with band energies, 3 runs (44 atoms, 24 k-points): from 15 s (bands at 114 k-points) to 24 s (bands at 30 k-points) on 16 vCPUs (Intel Xeon), summing to 54 s.", "Together these used 74 vCPU-minutes."]}}